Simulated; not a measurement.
{"formula": "La3Ni2Si4", "space_group": "C2/m", "property": "optical response and colour of a metal", "method": {"name": "r²SCAN", "program": "dft", "known_error": "In our tests on 21 metals, its reflectance near 633 nm missed the measured one by 4 percentage points in the median, but by 19 to 28 in copper, TiN and AuAl₂, and in an earlier test by 38 in VN."}, "notes": ["The spectrum is that of independent particles, without local fields or spin–orbit coupling. The free electrons' damping isn't calculated, but taken as 0.1 eV. The transitions between bands are smeared by 0.1 eV, and their lifetimes, which would smooth peaks and dips, are left out.", "A reflectance is a flat surface's at normal incidence, and the colour is that of its mirror reflection in daylight. They and ε are means over polarisations. The film is free-standing and has that mean ε, and the sunlight is AM1.5G. The sphere is far smaller than the wavelength, and a value for a range is a mean over photon energy.", "r²SCAN misplaces the f levels of La, so the transitions from or to them are unreliable.", "The lowest plasmon is taken as the first energy at which ε₁ rises through zero with an ε₂ under 2, or under 5 if that zero is sharp. The strongest peak of energy loss can lie far higher. Over 8 eV ε₁ often grazes zero, so the plasmon can be many eV wide, and another zero could have counted. Its energy hasn't been tested against measurement."], "structure": {"cell": {"a": 11.33, "b": 4.053, "c": 8.313, "beta": 97.15}, "sites": [["La", "2a", 0, 0, 0], ["La", "4i", 0.3365, 0, 0.3381], ["Ni", "4i", 0.3917, 0, 0.7223], ["Si", "4i", 0.0559, 0, 0.3811], ["Si", "4i", 0.28, 0, 0.9317]], "relaxed_in": "r²SCAN", "starting_structure": "a calculated one from the Alexandria database"}, "values": {"unscreened_plasma_energy_of_free_electrons_eV": 2.62, "least_unscreened_plasma_energy_over_polarisations_eV": 1.85, "polarisation_of_plasmon_and_onset": "in the direction in which the crystal conducts best", "lowest_plasmon_eV": 14.03, "interband_onset_eV": null, "reflectance_percent": {"450 nm": 44, "550 nm": 42, "633 nm": 41, "650 nm": 41}, "permittivity_at_633_nm": {"ε1": 4.8, "ε2": 13}, "interband_ε2": {"0.5 eV": 49, "0.75 eV": 41, "1 eV": 27, "1.25 eV": 15, "1.5 eV": 14, "2 eV": 13, "3 eV": 12, "5 eV": 10}, "colour_CIELAB": {"L*": 71, "a*": 0, "b*": -2, "C*": 2}, "sunlight_absorbed_by_an_opaque_piece_percent": 51, "daylight_through_a_10_nm_film_percent": 33, "width_of_hyperbolic_range_eV": 0.0, "absorption_of_a_small_sphere_in_water_um2_per_um3": {"400 to 700 nm": 16, "700 to 1350 nm": 7.8}, "mean_interband_ε2_from_800_to_2500_nm": 28}, "ground_state": {"method": "r²SCAN", "program": "dft", "energy_above_hull_meV_per_atom": 18, "magnetic_order": "none"}, "notes_on_the_results": {"notes": ["The free electrons' plasma energy is 2.62 eV (3.1 along b, 2.7 at 30° from a and 1.8 at 37° from c). The plasmon is given for light polarised in the direction in which the crystal conducts best. That polarisation's ε₁ first rises through zero at 1.76 eV, but with an ε₂ of 10 that is too damped to count as a plasmon. The lowest zero that is sharp, or has little loss, is the plasmon at 14.03 eV.", "Up to 8 eV, the mean ε₂ of the transitions between bands has a local peak of 11 at 4.7 eV. For light polarised in the direction in which the crystal conducts best, the ε₂ of the transitions between bands is already over 1 at 0.3 eV, the lowest energy that is looked at, so no onset is given. A clear window, in which it stays under 1 just above the plasmon, is looked for only where the plasmon lies under 5 eV.", "At 633 nm, depending on the polarisation, the reflectance runs from 36 to 46%, a contrast of 10 points.", "The absorption of a small sphere of it in water has no strong, clear peak between 0.5 and 5 eV, but rises to 47 μm² per μm³ by 5 eV. The sphere's plasmon needs ε₁ near −3.5 and a small ε₂.", "From 0.33 eV to 1.75 eV, ε₁ is negative for one polarisation and positive for another, and that is the widest of several such stretches. But to count as hyperbolic it has to be larger in size than ε₂ in both, and no such range is 0.05 eV wide. Within that stretch it comes nearest at 1.21 eV, where ε is −14 + 19i along b and 8.4 + 11i at 41° from a."]}, "run_times": {"this_property": ["r²SCAN single point with independent-particle optics (9 atoms, 384 k-points, 144 bands, k·p interpolation between the k-points): 62 s on 16 vCPUs (AMD EPYC)."]}}